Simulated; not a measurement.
{"formula": "RhPdAs", "space_group": "F-43m", "property": "orbital make-up of the electronic states", "method": {"name": "r²SCAN, with Löwdin's projections of the states", "program": "our DFT code", "known_error": "In our tests on 61 crystals, our DFT code and VASP agreed within 0.05 eV on a centre and 1 point on a share nine times in ten, but another choice of orbitals often changes a share by 10 to 60% of itself, and typically moves a centre by 0.1 eV, or by 0.3 for an early metal's d and 0.7 for a metal's p."}, "notes": ["Our DFT code projects the states on free atoms' orbitals, made orthogonal by Löwdin's method, and our own script averages over energy, so counts and shares are approximate.", "A shell's centre is the mean energy of the middle 80% of its filled states, over all its element's atoms, and its marks are the means around their 10% and 90% points. Its count includes its share of the bonds, so a formally empty shell has one too.", "Energies are from the Fermi level, and states are counted down to −12 eV, or −17 for As 4s and As 4p. A shell may have gaps between its marks, so its centre is a mean and needn't be a level. Weight in a distant band can pull a mark far out, and the centre too.", "Densities of states are of both spins, and are converged to about 5%, except beside narrow peaks and in dips. Those at the Fermi level are averaged over about 0.1 eV, so beside a steep edge they take in its tail.", "The rest of the states lies in shells that aren't named, such as most elements' outer s, or in no orbital, as between the atoms. Most metals' empty p shells aren't projected on, so their neighbours' counts and shares take in part of that weight."], "caution": "The crystal's structure or ground state is in some doubt; see the notes after the results.", "structure": {"cell": {"a": 5.772}, "sites": [["Rh", "4a", 0, 0, 0], ["Pd", "4b", 0.5, 0.5, 0.5], ["As", "4c", 0.25, 0.25, 0.25]], "relaxed_in": "r²SCAN", "starting_structure": "a calculated one from the Alexandria database"}, "values": {"filled_shells": {"Rh 4d": {"electrons_per_atom": 8.3, "centre_eV": -2.95, "lower_mark_eV": -5.6, "upper_mark_eV": -1.3}, "Pd 4d": {"electrons_per_atom": 9.1, "centre_eV": -3.99, "lower_mark_eV": -6.2, "upper_mark_eV": -2.1}, "As 4s": {"electrons_per_atom": 1.6, "centre_eV": -12.93, "lower_mark_eV": -13.5, "upper_mark_eV": -6.8}, "As 4p": {"electrons_per_atom": 3.4, "centre_eV": -5.61, "lower_mark_eV": -7.0, "upper_mark_eV": -2.0}}, "states_at_the_fermi_level_per_eV_per_atom": 0.6, "mean_states_per_eV_per_atom_in_ranges_from_the_fermi_level": {"−1.5 to 0 eV": 0.4, "−0.3 to 0 eV": 0.4, "0 to 0.3 eV": 0.76, "0 to 1.5 eV": 0.6}, "shares_at_the_fermi_level_percent": {"Rh 4d": 41, "As 4p": 25, "Pd 4d": 23, "As 4s": 2, "the rest": 9}, "states_at_the_fermi_level_per_eV_per_atom_of_its_element": {"Rh 4d": 0.74, "Pd 4d": 0.41, "As 4s": 0.04, "As 4p": 0.46}}, "ground_state": {"method": "r²SCAN", "program": "our DFT code", "energy_above_hull_meV_per_atom": 85, "magnetic_order": "none"}, "notes_on_the_results": {"notes": ["Within 1.5 eV of the Fermi level the density of states, per eV and atom and averaged over about 0.1 eV, is highest (0.88) at the lower end of that range. Within 1.5 eV of the Fermi level it is lowest (0.20) at −0.55 eV.", "The remaining notes are on the crystal's structure and ground state.", "The crystal lies 85 meV per atom above another structure of this formula, one from our own calculations in space group Pnma."]}, "run_times": {"this_property": ["Our DFT code, r²SCAN single point with density of states (3 atoms, 11×11×11 k-mesh, 20×20×20 k-mesh for the density of states): 22 s on 4 vCPUs (Intel Xeon)."]}}